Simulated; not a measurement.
{"series": "Core levels after adsorption of AlCl3 on the hydroxylated (100) faces of Si and Ge", "what_changes": "the share of Ge", "about": "These values are gathered from the members' own records, and the series may have further members that aren't given here. A pair of members is compared in the methods that have both. The methods disagree on it if two put it in opposite orders, each by more than any stated margin, and it's otherwise too close to tell if one is within that margin. Signs are counted likewise. A percentage is null where the mean size is within the margin. Agreement between methods doesn't show that they're right.", "quantities": [{"quantity": "Al 2p3/2 binding energy from the clean face's vacuum level, in eV", "methods_and_checks": ["Plane-wave PAW DFT in VASP 6.6.1, as the difference of total energies with and without a core hole, corrected on a surface for the hole's periodic images. Each functional takes the same structure, which r²SCAN+rVV10 in our DFT code relaxed, mostly from a learned potential's proposal. Each element's binding energies are tied to one measured line, so the functionals' agreement on their size shows little, and it's their changes between members that test them. The runs have a frozen core, and on our test molecules r²SCAN's 2p shifts of Al, Si, P and S were on average 6 to 7% larger than all-electron PySCF's, by up to 0.6 eV, and some metals' were off by as large a share or more. A small shift whose initial- and final-state parts nearly cancel can be off by a larger one. A member with unlike atoms of an element gives the sort that its note names. Unless the quantity names an element, that atom can be of another element from one member to the next, as the one that binds comes first. Outside metals each face has its own zero, its vacuum level, so a change of binding energy between faces includes that of their potentials, and spectra wouldn't show it as it stands. Members can differ in their site and coverage, and their own records have the known errors."], "members": [{"member": "Si(100)-(2×1), with one OH and one H on each dimer, and every OH on the same side of the row", "note": "2p3/2 of Al in AlCl3, bonded to 3 Cl, and to O of the surface; its sort is unchecked against measurements", "r²SCAN": 79.68, "HSE06": 79.64, "PBEsol": 79.4}, {"member": "Si₀.₅Ge₀.₅(100), with OH on each dimer's Si and H on its Ge, on alternate sides of the row", "note": "2p3/2 of Al in AlCl3, bonded to 3 Cl, and to O of the surface; its sort is unchecked against measurements", "r²SCAN": 79.94, "HSE06": 79.9, "PBEsol": 79.66}], "agreement": {"margin": 0.1, "all methods": {"on_each_member's_sign": {"agree": 2, "disagree": 0}, "on_each_pair's_order": {"agree": 1, "disagree": 0}}, "HSE06 against r²SCAN": {"on_each_member's_sign": {"agree": 2, "disagree": 0}, "on_each_pair's_order": {"agree": 1, "disagree": 0}, "mean_difference": -0.04, "mean_absolute_difference_as_percent_of_the_mean_size": 0.1, "mean_absolute_difference_in_changes_between_members_as_percent_of_their_mean_size": 0.0}, "PBEsol against r²SCAN": {"on_each_member's_sign": {"agree": 2, "disagree": 0}, "on_each_pair's_order": {"agree": 1, "disagree": 0}, "mean_difference": -0.28, "mean_absolute_difference_as_percent_of_the_mean_size": 0.4, "mean_absolute_difference_in_changes_between_members_as_percent_of_their_mean_size": 0.0}}}, {"quantity": "shift from free AlCl3's Al bonded to 3 Cl, in eV", "methods_and_checks": ["Plane-wave PAW DFT in VASP 6.6.1, as the difference of total energies with and without a core hole, corrected on a surface for the hole's periodic images. Each functional takes the same structure, which r²SCAN+rVV10 in our DFT code relaxed, mostly from a learned potential's proposal. Each element's binding energies are tied to one measured line, so the functionals' agreement on their size shows little, and it's their changes between members that test them. The runs have a frozen core, and on our test molecules r²SCAN's 2p shifts of Al, Si, P and S were on average 6 to 7% larger than all-electron PySCF's, by up to 0.6 eV, and some metals' were off by as large a share or more. A small shift whose initial- and final-state parts nearly cancel can be off by a larger one. A member with unlike atoms of an element gives the sort that its note names. Unless the quantity names an element, that atom can be of another element from one member to the next, as the one that binds comes first. Outside metals each face has its own zero, its vacuum level, so a change of binding energy between faces includes that of their potentials, and spectra wouldn't show it as it stands. Members can differ in their site and coverage, and their own records have the known errors."], "members": [{"member": "Si(100)-(2×1), with one OH and one H on each dimer, and every OH on the same side of the row", "note": "2p3/2 of Al in AlCl3, bonded to 3 Cl, and to O of the surface; counted from free AlCl3's Al bonded to 3 Cl; its sort is unchecked against measurements", "r²SCAN": -2.96, "HSE06": -3.0, "PBEsol": -3.01}, {"member": "Si₀.₅Ge₀.₅(100), with OH on each dimer's Si and H on its Ge, on alternate sides of the row", "note": "2p3/2 of Al in AlCl3, bonded to 3 Cl, and to O of the surface; counted from free AlCl3's Al bonded to 3 Cl; its sort is unchecked against measurements", "r²SCAN": -2.7, "HSE06": -2.74, "PBEsol": -2.75}], "agreement": {"margin": 0.1, "all methods": {"on_each_member's_sign": {"agree": 2, "disagree": 0}, "on_each_pair's_order": {"agree": 1, "disagree": 0}}, "HSE06 against r²SCAN": {"on_each_member's_sign": {"agree": 2, "disagree": 0}, "on_each_pair's_order": {"agree": 1, "disagree": 0}, "mean_difference": -0.04, "mean_absolute_difference_as_percent_of_the_mean_size": 1.4, "mean_absolute_difference_in_changes_between_members_as_percent_of_their_mean_size": 0.0}, "PBEsol against r²SCAN": {"on_each_member's_sign": {"agree": 2, "disagree": 0}, "on_each_pair's_order": {"agree": 1, "disagree": 0}, "mean_difference": -0.05, "mean_absolute_difference_as_percent_of_the_mean_size": 1.8, "mean_absolute_difference_in_changes_between_members_as_percent_of_their_mean_size": 0.0}}}, {"quantity": "Cl 2p3/2 binding energy from the clean face's vacuum level, in eV", "methods_and_checks": ["Plane-wave PAW DFT in VASP 6.6.1, as the difference of total energies with and without a core hole, corrected on a surface for the hole's periodic images. Each functional takes the same structure, which r²SCAN+rVV10 in our DFT code relaxed, mostly from a learned potential's proposal. Each element's binding energies are tied to one measured line, so the functionals' agreement on their size shows little, and it's their changes between members that test them. The runs have a frozen core, and on our test molecules r²SCAN's 2p shifts of Al, Si, P and S were on average 6 to 7% larger than all-electron PySCF's, by up to 0.6 eV, and some metals' were off by as large a share or more. A small shift whose initial- and final-state parts nearly cancel can be off by a larger one. A member with unlike atoms of an element gives the sort that its note names. Unless the quantity names an element, that atom can be of another element from one member to the next, as the one that binds comes first. Outside metals each face has its own zero, its vacuum level, so a change of binding energy between faces includes that of their potentials, and spectra wouldn't show it as it stands. Members can differ in their site and coverage, and their own records have the known errors."], "members": [{"member": "Si(100)-(2×1), with one OH and one H on each dimer, and every OH on the same side of the row", "note": "2p3/2 of Cl in AlCl3, bonded to Al; its sort is unchecked against measurements", "r²SCAN": 203.49, "HSE06": 203.48, "PBEsol": 203.47}, {"member": "Si₀.₅Ge₀.₅(100), with OH on each dimer's Si and H on its Ge, on alternate sides of the row", "note": "2p3/2 of Cl in AlCl3, bonded to Al; its sort is unchecked against measurements", "r²SCAN": 203.84, "HSE06": 203.82, "PBEsol": 203.82}], "agreement": {"margin": 0.1, "all methods": {"on_each_member's_sign": {"agree": 2, "disagree": 0}, "on_each_pair's_order": {"agree": 1, "disagree": 0}}, "HSE06 against r²SCAN": {"on_each_member's_sign": {"agree": 2, "disagree": 0}, "on_each_pair's_order": {"agree": 1, "disagree": 0}, "mean_difference": -0.015, "mean_absolute_difference_as_percent_of_the_mean_size": 0.0, "mean_absolute_difference_in_changes_between_members_as_percent_of_their_mean_size": 2.9}, "PBEsol against r²SCAN": {"on_each_member's_sign": {"agree": 2, "disagree": 0}, "on_each_pair's_order": {"agree": 1, "disagree": 0}, "mean_difference": -0.02, "mean_absolute_difference_as_percent_of_the_mean_size": 0.0, "mean_absolute_difference_in_changes_between_members_as_percent_of_their_mean_size": 0.0}}}, {"quantity": "shift from free AlCl3's Cl bonded to Al, in eV", "methods_and_checks": ["Plane-wave PAW DFT in VASP 6.6.1, as the difference of total energies with and without a core hole, corrected on a surface for the hole's periodic images. Each functional takes the same structure, which r²SCAN+rVV10 in our DFT code relaxed, mostly from a learned potential's proposal. Each element's binding energies are tied to one measured line, so the functionals' agreement on their size shows little, and it's their changes between members that test them. The runs have a frozen core, and on our test molecules r²SCAN's 2p shifts of Al, Si, P and S were on average 6 to 7% larger than all-electron PySCF's, by up to 0.6 eV, and some metals' were off by as large a share or more. A small shift whose initial- and final-state parts nearly cancel can be off by a larger one. A member with unlike atoms of an element gives the sort that its note names. Unless the quantity names an element, that atom can be of another element from one member to the next, as the one that binds comes first. Outside metals each face has its own zero, its vacuum level, so a change of binding energy between faces includes that of their potentials, and spectra wouldn't show it as it stands. Members can differ in their site and coverage, and their own records have the known errors."], "members": [{"member": "Si(100)-(2×1), with one OH and one H on each dimer, and every OH on the same side of the row", "note": "2p3/2 of Cl in AlCl3, bonded to Al; counted from free AlCl3's Cl bonded to Al; its sort is unchecked against measurements", "r²SCAN": -2.94, "HSE06": -2.95, "PBEsol": -2.97}, {"member": "Si₀.₅Ge₀.₅(100), with OH on each dimer's Si and H on its Ge, on alternate sides of the row", "note": "2p3/2 of Cl in AlCl3, bonded to Al; counted from free AlCl3's Cl bonded to Al; its sort is unchecked against measurements", "r²SCAN": -2.59, "HSE06": -2.61, "PBEsol": -2.62}], "agreement": {"margin": 0.1, "all methods": {"on_each_member's_sign": {"agree": 2, "disagree": 0}, "on_each_pair's_order": {"agree": 1, "disagree": 0}}, "HSE06 against r²SCAN": {"on_each_member's_sign": {"agree": 2, "disagree": 0}, "on_each_pair's_order": {"agree": 1, "disagree": 0}, "mean_difference": -0.015, "mean_absolute_difference_as_percent_of_the_mean_size": 0.5, "mean_absolute_difference_in_changes_between_members_as_percent_of_their_mean_size": 2.9}, "PBEsol against r²SCAN": {"on_each_member's_sign": {"agree": 2, "disagree": 0}, "on_each_pair's_order": {"agree": 1, "disagree": 0}, "mean_difference": -0.03, "mean_absolute_difference_as_percent_of_the_mean_size": 1.1, "mean_absolute_difference_in_changes_between_members_as_percent_of_their_mean_size": 0.0}}}]}